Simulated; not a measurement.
{"formula": "Cu2Al2Se3S", "space_group": "C2", "property": "Bader charges", "method": {"name": "r²SCAN, with Bader's analysis of the density", "program": "our DFT code", "known_error": "In our tests on over 100 crystals, our DFT code's and VASP's mean charges of an element differed by 0.01 e in the median, and by about 0.3 e at most, in perchlorates, where our DFT code's match a calculation with all the electrons."}, "notes": ["A Bader charge is not an oxidation state: in a salt it's usually smaller, and in an alloy it also counts how the atoms share the space.", "Our own script averages the atoms' charges, and gives any maximum of the density on a bond between two like atoms of a non-metal or metalloid to those atoms.", "The remaining notes are on the crystal's structure and ground state.", "r²SCAN puts Cu's and Ag's filled d levels too high, so such a compound's gap is typically 0.6 to 1.1 eV too narrow, and can close."], "structure": {"cell": {"a": 12.183, "b": 5.52, "c": 5.516, "beta": 116.53}, "sites": [["Cu", "4c", 0.1179, 0, 0.8519], ["Al", "4c", 0.1227, 0.4793, 0.3787], ["Se", "2a", 0, 0.7332, 0], ["Se", "4c", 0.2502, 0.7341, 0.7502], ["S", "2b", 0, 0.2471, 0.5]], "relaxed_in": "r²SCAN", "starting_structure": "a calculated one from the Open Quantum Materials Database"}, "values": {"mean_charges_e": {"Cu": 0.45, "Al": 2.24, "Se": -1.32, "S": -1.42}, "mean_basin_volumes_Å3": {"Cu": 14.9, "Al": 6.1, "Se": 32.0, "S": 28.0}}, "ground_state": {"method": "r²SCAN", "program": "our DFT code", "energy_above_hull_meV_per_atom": 4, "magnetic_order": "none"}, "run_times": {"this_property": ["Our DFT code, r²SCAN single point with Bader charges (8 atoms, 245 k-points): 24 s on 4 vCPUs (AMD EPYC)."]}}